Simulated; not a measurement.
{"formula": "PdCu6Au", "space_group": "P4/mmm", "property": "Mössbauer parameters", "of": {"nucleus": "197Au"}, "method": {"name": "r²SCAN", "program": "dft", "known_error": "Those of linear gold(I) were 11 to 38% too small, and those of square-planar gold(III) up to 1.9 mm/s off, most of all where the measured one is near zero."}, "notes": ["Spin–orbit coupling is left out, which can move the gradients at and beside Au. In our tests it moved some heavy elements' by next to nothing, and Bi's in Bi₂Se₃ by over half.", "The line was fitted to shifts from −1.47 to +2.45 mm/s, so one outside that range may be further off."], "structure": {"cell": {"a": 3.706, "c": 7.388}, "sites": [["Pd", "1a", 0, 0, 0], ["Cu", "1c", 0.5, 0.5, 0], ["Cu", "1d", 0.5, 0.5, 0.5], ["Cu", "4i", 0, 0.5, 0.2451], ["Au", "1b", 0, 0, 0.5]], "relaxed_in": "r²SCAN", "starting_structure": "a calculated one from the Alexandria database"}, "values": {"sites": {"Au": {"isomer_shift_mm_per_s": null, "quadrupole_splitting_mm_per_s": -0.18, "Vzz_1e21_V_per_m2": -1.67, "asymmetry": 0, "Vzz_axis": "along c"}}}, "ground_state": {"method": "r²SCAN", "program": "dft", "energy_above_hull_meV_per_atom": 0, "magnetic_order": "none"}, "notes_on_the_results": {"notes": ["The parameters are for atoms at rest. Velocities are for the γ ray of 77.3 keV. The splitting has the sign of eQVzz, for the ground level's tabulated quadrupole moment Q of +547 mb (Stone, IAEA, INDC(NDS)-0833, 2021).", "At Au the isomer shift comes out as +2.58 mm/s.", "At Au, a coarser mesh of k-points changes the quadrupole splitting by 0.01 mm/s.", "By Löwdin's projections in the DFT code, Au's d orbitals hold 9.73 electrons, and dxy + dx²−y² − (dxz + dyz)/2 − dz² is 0.00, with z along the axis of Vzz. These counts move charge from anions to cations, so they compare only between sites with like neighbours, and to about 0.03 electron. A positive imbalance makes Vzz more positive, but uneven p orbitals, which aren't counted, often outweigh it.", "The isomer shift is against a source in Pt, from the density at the nucleus by a straight line that is fitted to the measured shifts of 12 sites. It misses those by nearly a fifth of their range, so the shift isn't given as a value."]}, "run_times": {"this_property": ["r²SCAN single point with electric field gradients (8 atoms, 3,872 k-points): 2.3 min on 4 vCPUs (Intel Xeon).", "r²SCAN single point with electric field gradients on a coarser k-mesh as a check (8 atoms, 1,728 k-points): 29 s on 4 vCPUs (Intel Xeon).", "r²SCAN single point (8 atoms, 968 k-points): 34 s on 4 vCPUs (AMD EPYC).", "Together these used 13 vCPU-minutes."]}}